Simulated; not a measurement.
{"formula": "Sr5Cu2Zn5", "space_group": "C2/m", "property": "Bader charges", "method": {"name": "r²SCAN, with Bader's analysis of the density", "program": "our DFT code", "known_error": "In our tests on over 100 crystals, our DFT code's and VASP's mean charges of an element differed by 0.01 e in the median, and by about 0.3 e at most, in perchlorates, where our DFT code's match a calculation with all the electrons."}, "notes": ["Sites are numbered by element in the order of the structure's list, and are given only where an element's atoms differ by 0.05 e or more.", "A Bader charge is not an oxidation state: in a salt it's usually smaller, and in an alloy it also counts how the atoms share the space.", "Our own script averages the atoms' charges, and gives any maximum of the density on a bond between two like atoms of a non-metal or metalloid to those atoms.", "Electrons between the atoms, as in an electride, count as an atom's unless the density has a maximum there."], "values": {"mean_charges_e": {"Sr": 1.28, "Cu": -0.87, "Zn": -0.93}, "charges_of_unlike_sites_e": {"Sr1": 1.33, "Sr2": 1.28, "Sr3": 1.26, "Zn1": -0.98, "Zn2": -0.71, "Zn3": -1.13}, "mean_basin_volumes_Å3": {"Sr": 22.2, "Cu": 25.0, "Zn": 33.5}}, "structure": {"cell": {"a": 16.534, "b": 4.267, "c": 12.062, "beta": 129.43}, "sites": [["Sr", "2a", 0, 0, 0], ["Sr", "4i", 0.3067, 0, 0.4173], ["Sr", "4i", 0.3796, 0, 0.1824], ["Cu", "4i", 0.3899, 0, 0.7387], ["Zn", "2c", 0, 0, 0.5], ["Zn", "4i", 0.0694, 0, 0.3244], ["Zn", "4i", 0.2967, 0, 0.8427]], "relaxed_in": "r²SCAN", "starting_structure": "a calculated one from the Alexandria database"}, "ground_state": {"method": "r²SCAN", "program": "our DFT code", "energy_above_hull_meV_per_atom": 58, "magnetic_order": "none"}, "run_times": {"this_property": ["Our DFT code, r²SCAN single point with Bader charges (12 atoms, 300 k-points): 24 s on 16 vCPUs (AMD EPYC)."]}}